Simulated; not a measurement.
{"material": "amorphous Hf₅₁Sr₃₄La₁₅ oxide", "nominal_atomic_percent": {"Hf": 19.73, "La": 5.8, "O": 61.32, "Sr": 13.15}, "how_its_cells_were_made": "The learned potential PET-MAD-S 1.6 cooled 6 melts of about 102 atoms (starting temperature 4500 K) at 98 to 300 K/ps, with its pressure corrected to DFT's, to 45% of their starting temperature, and then to 300 K in a few ps. VASP, in r²SCAN+rVV10 without spin, then relaxed each glass's atoms and volume at 0 K. Springs kept the hot anions from pairing. So fast a quench leaves more disorder than a real glass has, and the composition may really crystallise or unmix.", "cell": "Number 4 of 6. One cell's values scatter about the glass's.", "atoms_in_the_cell": {"Hf": 20, "La": 6, "O": 62, "Sr": 13}, "structure": {"method": "A learned potential's quench, last relaxed in r²SCAN+rVV10 by our DFT code.", "cubic_cell_side_angstrom": 11.57, "positions_angstrom": {"Hf": [[11.19, 3.89, 0.51], [10.61, 1.92, 5.47], [1.48, 2.29, 2.62], [7.13, 3.47, 5.33], [3.22, 6.45, 7.9], [11.23, 11.34, 7.8], [9.78, 6.86, 1.15], [8.58, 4.57, 10.6], [4.45, 2.96, 2.77], [6.29, 10.68, 10.15], [9.09, 8.95, 7.96], [7.23, 7.46, 10.58], [5.22, 0.41, 7.27], [2.8, 10.17, 9.35], [9.58, 10.29, 11.26], [5.58, 0.29, 4.09], [8.44, 7.38, 4.7], [0.59, 1.08, 10.9], [5.94, 4.99, 8.74], [8.91, 10.81, 5.32]], "La": [[11.42, 10.09, 2.74], [3.92, 7.61, 11.56], [9.35, 5.51, 7.37], [5.95, 8.58, 6.89], [3.89, 8.5, 4.14], [0.57, 7.94, 6.31]], "O": [[5.51, 4.01, 4.29], [11.46, 1.88, 1.16], [7.98, 5.29, 4.85], [4.83, 10.6, 5.76], [0.83, 3.15, 10.58], [7.86, 6.05, 0.36], [7.53, 11.32, 3.98], [1.34, 4.01, 1.47], [2.73, 3.65, 3.68], [2.2, 6.19, 11.47], [1.31, 5.85, 7.84], [6.38, 0.72, 8.87], [10.38, 0.21, 4.24], [10.4, 6.74, 5.3], [6.08, 1.65, 2.62], [0.59, 1.17, 6.59], [10.43, 5.61, 11.07], [5.11, 4.11, 1.29], [3.54, 1.26, 7.26], [9.69, 3.89, 9.1], [5.31, 6.48, 7.49], [5.22, 0.04, 11.4], [9.99, 10.3, 9.17], [11.06, 1.16, 9.27], [2.68, 9.49, 11.19], [7.7, 10.2, 6.82], [10.46, 7.52, 8.21], [11.37, 7.99, 1.48], [7.33, 8.93, 9.12], [4.72, 10.27, 8.67], [6.12, 1.61, 5.87], [2.28, 0.39, 10.22], [1.34, 10.16, 7.93], [3.95, 4.52, 8.57], [8.47, 7.13, 2.66], [8.05, 11.53, 10.84], [3.06, 7.37, 6.15], [3.88, 1.38, 4.2], [2.91, 8.01, 9.06], [9.27, 10.58, 1.63], [9.25, 9.17, 4.24], [9.14, 8.31, 11.24], [10.57, 3.69, 6.4], [7.84, 6.03, 9.19], [10.73, 5.29, 1.98], [0.01, 2.71, 3.92], [6.19, 8.91, 11.55], [4.89, 10.35, 2.97], [9.55, 0.7, 6.81], [3.98, 7.16, 2.36], [3.2, 2.06, 1.4], [11.45, 10.88, 0.01], [6.42, 7.95, 4.49], [8.75, 2.59, 4.56], [10.45, 9.8, 6.6], [1.51, 9.11, 4.37], [1.5, 0.24, 2.87], [6.85, 3.64, 10.05], [9.12, 3.21, 0.45], [7.05, 4.03, 7.24], [8.12, 7.56, 6.73], [5.49, 6.39, 10.28]], "Sr": [[10.21, 4.67, 4.12], [0.53, 3.41, 8.25], [6.24, 5.83, 2.61], [7.23, 9.45, 2.37], [8.53, 1.72, 8.79], [3.37, 11.24, 1.22], [1.57, 6.2, 2.26], [2.28, 11.48, 5.33], [0.51, 7.28, 10.12], [6.36, 2.08, 0.2], [9.04, 1.34, 2.41], [3.7, 3.25, 5.92], [3.11, 3.95, 11.24]]}}, "density": {"method": "The volume that VASP's r²SCAN+rVV10 gave after the learned potential's quench.", "known_error": "It was 4% from the measured density (root mean square) in 45 oxide glasses and dense films.", "g_per_cm3": 7.01}, "thermal_conductivity": {"method": "Calculated by the harmonic theory of Allen and Feldman, in r²SCAN+rVV10 without spin, by our plane-wave PAW DFT code. That relaxed the cell's atoms again at its volume, to 0.003 eV/Å, and found its force constants by perturbation theory, at 500 eV and Γ. They were interpolated to 4×4×4 wavevectors, with the long-ranged forces of the Born charges. A mode's diffusivity sums its couplings to the others by the heat flux, and we gave that sum's delta function a Gaussian's standard deviation of 0.9 meV, which is four spacings of the lower half of the modes. The modes have Bose–Einstein statistics, and the structure is frozen at every temperature. Anharmonicity, the long free paths of sound waves, any electrons' heat and a film's interfaces are left out.", "known_error": "It usually reads low, and it failed its check on films. For about 55 bulk oxide glasses at room temperature, it gave a median 0.8 of the measured value, and 0.65 to 1.1 for eight in ten. About a quarter of those were measured as diffusivities, which we multiplied by our own heat capacities. For 19 oxide and nitride films the median was 0.8 too, but that range was 0.5 to 1.6, and it predicted the changes between one laboratory's films no better than assuming none. In–Zn and In–Ga–Zn oxides read 0.45 to 0.75, and no oxide of Hf or Zr could be checked. Other temperatures are nearly unchecked, and the cold values can be much lower still, as Si₃N₄'s was at 100 K.", "cautions": ["Some of these results are doubtful; see the notes after them."], "at_300_k_w_per_m_k": 0.667, "along_x_y_and_z_at_300_k_w_per_m_k": [0.676, 0.681, 0.645], "by_temperature_w_per_m_k": {"100 K": 0.375, "150 K": 0.492, "200 K": 0.573, "250 K": 0.629, "300 K": 0.667, "400 K": 0.713, "500 K": 0.738, "600 K": 0.752}, "notes_on_the_results": {"cautions": ["In this cell, some interpolated modes away from Γ are imaginary, and are left out."]}}, "dielectric_response": {"method": "Perturbation theory in r²SCAN+rVV10 by our DFT code, on a shifted 2×2×2 mesh, with the ions' part from the harmonic modes at Γ. One soft mode can dominate that part in a cell.", "known_error": "These weren't themselves checked against measurements. In 356 oxide cells both constants were a median 2% above those of a method in VASP, whose static constant erred by about 25% against measured oxides. That one was 1.6 to 1.8 times too high for five of nine films with much La or Zr, and only 0.4 to 0.6 of the four highest measured constants, those of Nb₂O₅, SrTa₂O₆, LaLuO₃ and a bismuth borate.", "electronic_dielectric_constant": 3.77, "static_dielectric_constant": 18.2, "mean_born_charges_e": {"Hf": 4.61, "La": 4.05, "O": -2.41, "Sr": 2.54}}, "notes_on_the_results": {"remarks": ["1 of the 6 melts showed Bragg peaks at first, and ended amorphous only when cooled again, faster."]}, "run_times": ["r²SCAN+rVV10 relaxation, perturbation theory with a field and Allen–Feldman sums in our DFT code (101 atoms): 898 s on 16 vCPUs (AMD EPYC)."]}